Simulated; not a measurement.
{"formula": "PbCuVO4(OH)", "space_group": "Pnma", "property": "lattice thermal conductivity", "of": {"temperature_K": 300}, "method": {"name": "harmonic phonons by finite displacements in r²SCAN", "program": "Our DFT code for the forces and phonopy 4.13 for the interpolation, with our own scripts for the force constants and sums", "known_error": "In our tests of r²SCAN, 11 of 136 crystals with a measured structure had an imaginary mode, and in 7 crystals whose lowest mode was at 20i to 73i cm⁻¹, VASP's lay within 9 cm⁻¹ of it."}, "notes": ["The vibrations are calculated without spin–orbit coupling, which can shift them with such heavy atoms.", "The remaining notes are on the crystal's structure and ground state.", "r²SCAN can choose the wrong magnetic order, or give one to a crystal that really has none."], "caution": "Some of these results are doubtful; see the notes after them.", "values": {"conductivity_W_per_m_K": null}, "structure": {"cell": {"a": 7.729, "b": 6.05, "c": 9.199}, "sites": [["Pb", "4c", 0.1388, 0.25, 0.3313], ["Cu", "4a", 0, 0, 0], ["V", "4c", 0.1149, 0.25, 0.6993], ["O", "4c", 0.1381, 0.25, 0.062], ["O", "4c", 0.2884, 0.25, 0.5877], ["O", "4c", 0.4432, 0.25, 0.9125], ["O", "8d", 0.1113, 0.0052, 0.8035], ["H", "4c", 0.2485, 0.25, 1.0083]], "relaxed_in": "r²SCAN", "starting_structure": "a measured one from the Crystallography Open Database"}, "ground_state": {"method": "r²SCAN", "program": "our DFT code", "energy_above_hull_meV_per_atom": 0, "magnetic_order": "antiferromagnetic"}, "notes_on_the_results": {"notes": ["No conductivity was calculated, since the Boltzmann equation needs every phonon to be real.", "There are imaginary modes at 1 of the 8 wavevectors that were calculated. The lowest calculated mode is 24i cm⁻¹ at Γ. It has 62% of its kinetic energy on Pb and 29% on O, and moves the atoms mostly along b. O moves furthest. So the crystal would probably distort at 0 K, unless zero-point motion prevents it. Heat can make such a structure stable, which harmonic phonons can't show.", "The remaining notes are on the crystal's structure and ground state.", "Without a U, the gap in r²SCAN of a compound with moments on an open d shell can be several times too narrow."]}, "run_times": {"this_property": ["Our DFT code, r²SCAN single point, 147 runs (spin-polarised): from 38 s (36 atoms, 64 k-points) to 2.7 min (72 atoms, 32 k-points) on 16 vCPUs (AMD EPYC), summing to 4.5 h.", "Our DFT code, PBEsol+U single point, 2 runs (36 atoms, 24 k-points, spin-polarised): 35 to 39 s each on 4 vCPUs (AMD EPYC).", "Our DFT code, PBEsol+U single point (36 atoms, 96 k-points, spin-polarised): 37 s on 16 vCPUs (AMD EPYC).", "Our DFT code, PBEsol+U search for the lowest filling of the orbitals (36 atoms, 8 k-points, spin-polarised, light settings): 63 s on 4 vCPUs (AMD EPYC).", "Our DFT code, PBEsol+U relaxation (36 atoms, 24 k-points, spin-polarised, 8 steps): 37 s on 16 vCPUs (AMD EPYC).", "Our DFT code, PBEsol+U single point with band energies, 2 runs (36 atoms, 96 k-points, spin-polarised): 24 s (bands at 25 k-points) and 64 s (bands at 75 k-points) on 16 vCPUs (AMD EPYC).", "Our DFT code, PBEsol+U DFPT permittivity and Born charges with their ground state (36 atoms, 54 k-points, further k-points of its own for the field's response, spin-polarised): 2.5 min on 16 vCPUs (AMD EPYC).", "phonopy, phonon spectrum and thermal properties from given force constants (36 atoms): 8 s on 4 vCPUs (AMD EPYC).", "phonopy, phonon density of states from given force constants (36 atoms): 3 s on 4 vCPUs (AMD EPYC).", "Together these used 73 vCPU-hours."]}}